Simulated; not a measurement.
{"formula": "Co3PdSb8", "space_group": "P2/m", "property": "relaxed structure and formation energy", "method": {"name": "r²SCAN", "program": "dft", "known_error": "On compounds other than oxides and halides in our tests, it missed measured formation enthalpies by 0.06 eV per atom and volumes by 1.6% on average. Its competing phases and elements may have used any of our builds. Put on one zero, their energies agreed within 0.13 meV per atom in nine of ten, but about one magnetic run in fifty ended in another state."}, "notes": ["A learned potential took the relaxation's first steps, and DFT finished it. No distortion of lower symmetry was looked for, except any that an order of spins or orbitals brings, so the crystal may be unstable against one.", "The values with spin–orbit coupling rest on a further run, with no atom moved. All the others leave it out.", "The hull is built from a list of measured and predicted phases of these elements, in the same method. Most of those were relaxed by a learned potential and then loosely by DFT, which in a few left the potential's cell as it was.", "In our tests the cohesive energies of 22 transition metals missed by 0.4 eV per atom on average, and a compound carries its elements' errors in proportion.", "The states at the Fermi level are averaged over about 0.1 eV.", "A label such as Co1 counts that element's sites, in the structure's order.", "Our list of phases has no other structure of this formula, so none was compared.", "r²SCAN puts the magnetic metals Cr, Fe and Co too low in energy beside many of their compounds, so one that has been made can seem unstable, most of all where that element is among its competing phases. In our tests, the formation energies of CoSb, Co₂P, Zr₂Co, HfCo₂, FeGe, FeSi and Cr₃Si lay about 0.1 to 0.2 eV per atom above measured ones, but those of Pt's alloys with Cr or Fe (CrPt₃, FePt, FePt₃ and Fe₃Pt) lay about as far below."], "values": {"formation_energy_eV_per_atom": -0.151, "energy_above_hull_meV_per_atom": 31, "cohesive_energy_eV_per_atom": 3.37, "band_gap_eV": 0.0, "states_at_fermi_level_per_eV_per_atom": 0.26, "unenhanced_sommerfeld_coefficient_mJ_per_K2_per_mol_of_atoms": 0.61, "density_g_per_cm3": 8.27, "volume_Å3_per_atom": 21.04, "magnetic_order": "none", "formation_energy_with_spin_orbit_eV_per_atom": -0.149, "band_gap_with_spin_orbit_eV": 0.0, "states_at_fermi_level_with_spin_orbit_per_eV_per_atom": 0.26, "dimensions_of_bonding": 3, "is_polar": false, "nearest_neighbours_Å": {"Co–Sb": 2.49, "Pd–Sb": 2.68}, "neighbours": {"Co1 and Co2": "6 Sb at 2.49 to 2.56 Å [octahedron, angles 88 to 94°]", "Pd": "6 Sb (4 at 2.68 and 2 at 2.70 Å) [octahedron, angles 84 to 96°]", "Sb1": "2 Co at 2.53 Å, 1 Pd at 2.70 Å and 1 Sb at 2.88 Å", "Sb2 and Sb3": "3 Co at 2.53 to 2.56 Å and 1 Sb at 2.88 to 2.89 Å", "Sb4": "1 Co at 2.49 Å, 2 Pd at 2.68 Å and 1 Sb at 2.85 Å"}, "shortest_distances_of_other_pairs_Å": {"Co–Co": 3.58, "Pd–Pd": 3.58}, "lowest_mixture_of_other_formulas": [{"formula": "CoSb3", "space_group": "Im-3", "share_of_atoms": 0.778, "formation_energy_eV_per_atom": -0.142, "structure_is_from": "the Materials Project"}, {"formula": "PdSb", "space_group": "P6_3/mmc", "share_of_atoms": 0.167, "formation_energy_eV_per_atom": -0.429, "structure_is_from": "the Materials Project"}, {"formula": "Co", "share_of_atoms": 0.056}], "energy_above_that_mixture_meV_per_atom": 31}, "structure": {"cell": {"a": 5.487, "b": 3.579, "c": 12.853, "beta": 90.1}, "sites": [["Co", "1a", 0, 0, 0], ["Co", "2n", 0.4989, 0.5, 0.7541], ["Pd", "1c", 0, 0, 0.5], ["Sb", "2m", 0.2084, 0, 0.6906], ["Sb", "2m", 0.2111, 0, 0.1748], ["Sb", "2n", 0.2912, 0.5, 0.9311], ["Sb", "2n", 0.3138, 0.5, 0.4224]], "relaxed_in": "r²SCAN", "before_relaxation": {"source": "a calculated one, made by putting other elements into a structure from the Materials Project or the Crystallography Open Database and relaxing it with the learned potential PET-OMat", "space_group": "P2/m", "cell": {"a": 5.619, "b": 3.529, "c": 12.952, "beta": 90.18}, "sites": [["Co", "1a", 0, 0, 0], ["Co", "2n", 0.4973, 0.5, 0.7543], ["Pd", "1c", 0, 0, 0.5], ["Sb", "2m", 0.2052, 0, 0.6907], ["Sb", "2m", 0.211, 0, 0.174], ["Sb", "2n", 0.2935, 0.5, 0.9309], ["Sb", "2n", 0.3166, 0.5, 0.4216]]}}, "notes_on_the_results": {"notes": ["The formation energy is relative to ferromagnetic fcc Co (lower in r²SCAN than its usual form), fcc Pd (ferromagnetic in r²SCAN, unlike the real metal; the moments lower that metal by about 10 meV per Pd atom) and rhombohedral Sb.", "No lower state came from starting with parallel or opposed spins."]}, "run_times": {"relaxation_and_ground_state": ["The learned potential PET-OMat, first guess at the structure, which DFT may not use (12 atoms): 13 s on 4 vCPUs (AMD EPYC).", "r²SCAN single point, 5 runs (12 atoms): from 16 s (140 k-points, light settings) to 23 s (32 k-points, spin-polarised) on 4 vCPUs (AMD EPYC), summing to 95 s.", "r²SCAN single point, 14 runs: from 9 s (12 atoms, 140 k-points, spin-polarised, light settings) to 42 s (24 atoms, 72 k-points, spin-polarised, light settings) on 16 vCPUs (AMD EPYC), summing to 5.5 min.", "r²SCAN relaxation, 2 runs (12 atoms): 20 s (160 k-points, 7 steps) and 39 s (336 k-points, 6 steps) on 16 vCPUs.", "r²SCAN single point with band energies (12 atoms, 192 k-points, bands at 252 k-points): 25 s on 16 vCPUs (AMD EPYC).", "r²SCAN single point with density of states (12 atoms, 80 k-points, 640-point k-mesh for the density of states): 18 s on 16 vCPUs (AMD EPYC).", "r²SCAN+SOC single point with density of states (12 atoms, 80 k-points, 640-point k-mesh for the density of states): 55 s on 16 vCPUs (AMD EPYC).", "Together these used 2.3 vCPU-hours."]}}